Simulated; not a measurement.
{"formula": "LaBN", "space_group": "Cmcm", "property": "orbital make-up of the electronic states", "method": {"name": "r²SCAN, with Löwdin's projections of the states", "program": "our DFT code", "known_error": "In our tests on 61 crystals, our DFT code and VASP agreed within 0.05 eV on a centre and 1 point on a share nine times in ten, but another choice of orbitals often changes a share by 10 to 60% of itself, and typically moves a centre by 0.1 eV, or by 0.3 for an early metal's d and 0.7 for a metal's p."}, "notes": ["Our DFT code projects the states on free atoms' orbitals, made orthogonal by Löwdin's method, and our own script averages over energy, so counts and shares are approximate.", "A shell's centre is the mean energy of the middle 80% of its filled states, over all its element's atoms, and its marks are the means around their 10% and 90% points. Its count includes its share of the bonds, so a formally empty shell has one too.", "What a shell has below the lowest energy that is counted, as in the 2s bands of N, O and F, is left out, so its count can be short.", "Energies are from the Fermi level, and states are counted down to −12 eV. A shell may have gaps between its marks, so its centre is a mean and needn't be a level. Weight in a distant band can pull a mark far out, and the centre too.", "Densities of states are of both spins, and are converged to about 5%, except beside narrow peaks and in dips. Those at the Fermi level are averaged over about 0.1 eV, so beside a steep edge they take in its tail.", "The rest of the states lies in shells that aren't named, such as most elements' outer s, or in no orbital, as between the atoms. Most metals' empty p shells aren't projected on, so their neighbours' counts and shares take in part of that weight.", "The d shell of La is wide enough to take in part of the neighbours' states, so its weight in the filled states and at the Fermi level can be too high.", "The f shell of La is empty in the free atom, so its count is mixed in from other states, and its weight in the filled states and at the Fermi level depends much on the projection."], "structure": {"cell": {"a": 3.91, "b": 12.57, "c": 3.496}, "sites": [["La", "4c", 0, 0.1418, 0.25], ["B", "4c", 0, 0.4617, 0.25], ["N", "4c", 0, 0.3457, 0.25]], "relaxed_in": "r²SCAN", "starting_structure": "a calculated one, made by putting other elements into a structure from the Materials Project or the Crystallography Open Database and relaxing it with the learned potential PET-OMat"}, "values": {"filled_shells": {"La 5d": {"electrons_per_atom": 1.6, "centre_eV": -2.99, "lower_mark_eV": -6.5, "upper_mark_eV": -0.4}, "La 4f": {"electrons_per_atom": 0.2, "centre_eV": -2.2, "lower_mark_eV": -5.5, "upper_mark_eV": -0.3}, "B 2p": {"electrons_per_atom": 1.9, "centre_eV": -3.64, "lower_mark_eV": -6.8, "upper_mark_eV": -0.6}, "N 2p": {"electrons_per_atom": 3.9, "centre_eV": -3.82, "lower_mark_eV": -6.0, "upper_mark_eV": -1.6}}, "states_at_the_fermi_level_per_eV_per_atom": 0.27, "mean_states_per_eV_per_atom_in_ranges_from_the_fermi_level": {"−1.5 to 0 eV": 0.33, "−0.3 to 0 eV": 0.31, "0 to 0.3 eV": 0.25, "0 to 1.5 eV": 0.22}, "shares_at_the_fermi_level_percent": {"La 5d": 40, "B 2p": 28, "N 2p": 18, "La 4f": 10, "the rest": 5}, "states_at_the_fermi_level_per_eV_per_atom_of_its_element": {"La 5d": 0.32, "La 4f": 0.08, "B 2p": 0.23, "N 2p": 0.14}}, "ground_state": {"method": "r²SCAN", "program": "our DFT code", "energy_above_hull_meV_per_atom": 65, "magnetic_order": "none"}, "notes_on_the_results": {"notes": ["Within 1.5 eV of the Fermi level the density of states, per eV and atom and averaged over about 0.1 eV, is highest (0.47) at −0.75 eV. It stays above half of that from −1.23 to +0.23 eV. Within 1.5 eV of the Fermi level it is lowest (0.11) at −1.45 eV."]}, "run_times": {"this_property": ["Our DFT code, r²SCAN single point with density of states (6 atoms, 10×10×10 k-mesh, 6,156-point k-mesh for the density of states): 16 s on 16 vCPUs (AMD EPYC)."]}}